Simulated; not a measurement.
{"formula": "YIrSn", "space_group": "P-62m", "property": "optical response and colour of a metal", "method": {"name": "r²SCAN", "program": "dft", "known_error": "In our tests on 21 metals, its reflectance near 633 nm missed the measured one by 4 percentage points in the median, but by 19 to 28 in copper, TiN and AuAl₂, and in an earlier test by 38 in VN."}, "notes": ["The spectrum is that of independent particles, without local fields or spin–orbit coupling. The free electrons' damping isn't calculated, but taken as 0.1 eV. The transitions between bands are smeared by 0.1 eV, and their lifetimes, which would smooth peaks and dips, are left out.", "A reflectance is a flat surface's at normal incidence, and the colour is that of its mirror reflection in daylight. They and ε are means over polarisations. The film is free-standing and has that mean ε, and the sunlight is AM1.5G. The sphere is far smaller than the wavelength, and a value for a range is a mean over photon energy. The dip is the lowest clear local minimum from 390 to 750 nm, and its place is only rough.", "The lowest plasmon is taken as the first energy at which ε₁ rises through zero with an ε₂ under 2, or under 5 if that zero is sharp. The strongest peak of energy loss can lie far higher. Over 8 eV ε₁ often grazes zero, so the plasmon can be many eV wide, and another zero could have counted. Its energy hasn't been tested against measurement."], "values": {"unscreened_plasma_energy_of_free_electrons_eV": 3.43, "least_unscreened_plasma_energy_over_polarisations_eV": 2.84, "polarisation_of_plasmon_and_onset": "along c", "lowest_plasmon_eV": 14.99, "interband_onset_eV": null, "reflectance_percent": {"450 nm": 49, "550 nm": 44, "633 nm": 41, "650 nm": 42}, "permittivity_at_633_nm": {"ε1": 7.0, "ε2": 13}, "dip_in_reflectance": {"wavelength_nm": 630, "reflectance_percent": 41}, "interband_ε2": {"0.5 eV": 60, "0.75 eV": 22, "1 eV": 16, "1.25 eV": 16, "1.5 eV": 16, "2 eV": 13, "3 eV": 17, "5 eV": 11}, "colour_CIELAB": {"L*": 72, "a*": 0, "b*": -5, "C*": 5}, "sunlight_absorbed_by_an_opaque_piece_percent": 50, "daylight_through_a_10_nm_film_percent": 28, "width_of_hyperbolic_range_eV": 0.0, "absorption_of_a_small_sphere_in_water_um2_per_um3": {"400 to 700 nm": 11, "700 to 1350 nm": 6.7}, "mean_interband_ε2_from_800_to_2500_nm": 21}, "structure": {"cell": {"a": 7.484, "c": 3.91}, "sites": [["Y", "3f", 0.4058, 0, 0], ["Ir", "1a", 0, 0, 0], ["Ir", "2d", "1/3", "2/3", 0.5], ["Sn", "3g", 0.74, 0, 0.5]], "relaxed_in": "r²SCAN", "starting_structure": "a calculated one from the Open Quantum Materials Database"}, "ground_state": {"method": "r²SCAN", "program": "dft", "energy_above_hull_meV_per_atom": 0, "magnetic_order": "none"}, "notes_on_the_results": {"notes": ["The free electrons' plasma energy is 3.43 eV (2.8 across c and 4.4 along c). The plasmon is given for light polarised along c, where the crystal conducts best. That polarisation's ε₁ first rises through zero at 1.27 eV, but with an ε₂ of 16 that is too damped to count as a plasmon. The lowest zero that is sharp, or has little loss, is the plasmon at 14.99 eV.", "Up to 8 eV, the mean ε₂ of the transitions between bands has a local peak of 19 at 2.6 eV. For light polarised along c, the ε₂ of the transitions between bands is already over 1 at 0.3 eV, the lowest energy that is looked at, so no onset is given. A clear window, in which it stays under 1 just above the plasmon, is looked for only where the plasmon lies under 5 eV.", "At 633 nm, by axis, ε is 8.5 + 11i across c and 3.9 + 18i along c. Depending on the polarisation, it reflects 37% across c and 49% along c, a contrast of 11 points by the unrounded values.", "Between 0.5 and 5 eV, a small sphere of it in water absorbs with its most prominent peak at 1.84 eV, where its cross-section for each volume is 10 μm² per μm³ and ε is 4.9 + 13i for the polarisation that absorbs most. By 5 eV that cross-section has risen further, to 47. The sphere's plasmon needs ε₁ near −3.5 and a small ε₂.", "From 3.00 eV to 3.73 eV, ε₁ is negative for one polarisation and positive for another, and that is the widest of several such stretches. But to count as hyperbolic it has to be larger in size than ε₂ in both, and no such range is 0.05 eV wide. Within that stretch it comes nearest at 3.39 eV, where ε is 3.1 + 17i across c and −2.4 + 13i along c."]}, "run_times": {"this_property": ["r²SCAN single point with independent-particle optics (9 atoms, 396 k-points, 150 bands, k·p interpolation between the k-points): 89 s on 4 vCPUs (AMD EPYC)."]}}